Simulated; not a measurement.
{"formula": "NiSiAsP2", "space_group": "Cm", "property": "electric field gradients and quadrupole couplings", "method": {"name": "r²SCAN", "program": "our DFT code", "known_error": "In our tests on 74 crystals, 83 quadrupole couplings of various elements lay typically 10% from the measured ones, and within 25% four times in five, though small ones can be far off."}, "notes": ["The gradients are for atoms at rest. Vzz is the tensor's principal value of largest size. A coupling is the size of eQVzz/h, for the isotope's tabulated quadrupole moment Q (Stone, IAEA, INDC(NDS)-0833, 2021). A site's number counts its element's sites in the structure's order.", "The gradient at Ni is less sure than the known error says. In our repeats of gradients over 0.3 × 10²¹ V/m² that passed our other checks, our DFT code's and VASP's sizes differed by over a quarter at 17 of 48 sites of Ni and 12 of 44 of Ir, against 4% of all others."], "caution": "Some of these results are doubtful; see the notes after them.", "values": {"sites": {"Ni": {"Vzz_1e21_V_per_m2": 2.01, "asymmetry": 0.17, "isotope": "61Ni", "quadrupole_coupling_size_MHz": 7.87, "highest_NQR_line_MHz": 3.95}, "Si": {"Vzz_1e21_V_per_m2": -3.57, "asymmetry": 0.09}, "As": {"Vzz_1e21_V_per_m2": 11.2, "asymmetry": 0.11, "Vzz_axis": "at 17° to its shortest bond (to P)", "isotope": "75As", "quadrupole_coupling_size_MHz": 84.6, "highest_NQR_line_MHz": 42.4}, "P1": {"Vzz_1e21_V_per_m2": 4.81, "asymmetry": 0.72}, "P2": {"Vzz_1e21_V_per_m2": -6.05, "asymmetry": 0.54}}}, "structure": {"cell": {"a": 10.098, "b": 3.612, "c": 4.716, "beta": 108.14}, "sites": [["Ni", "2a", 0, 0, 0], ["Si", "2a", 0.2233, 0, 0.3085], ["As", "2a", 0.7679, 0, 0.6555], ["P", "2a", 0.4413, 0, 0.2543], ["P", "2a", 0.5525, 0, 0.7486]], "relaxed_in": "r²SCAN", "starting_structure": "a calculated one from the Alexandria database"}, "ground_state": {"method": "r²SCAN", "program": "our DFT code", "energy_above_hull_meV_per_atom": 103, "magnetic_order": "none"}, "notes_on_the_results": {"notes": ["By Löwdin's projections, As's p orbital along the axis of Vzz holds 1.02 electrons, and the two across it 1.21 each on average. These counts move charge from anions to cations, so they compare only between sites with like neighbours, and to about 0.03 electron. In our tests an imbalance of under 0.2 electron followed the gradient poorly.", "At Ni, Si, P1 and P2, a coarser mesh of k-points may change the gradient by up to a quarter, or by 0.04 × 10²¹ V/m² where it is small."]}, "run_times": {"this_property": ["Our DFT code, r²SCAN single point with electric field gradients, 2 runs (5 atoms): 27 s (2,520 k-points) and 49 s (5,488 k-points) on 16 vCPUs (Intel Xeon).", "Our DFT code, r²SCAN single point (5 atoms, 1,296 k-points): 63 s on 4 vCPUs (Intel Xeon).", "Together these used 24 vCPU-minutes."]}}